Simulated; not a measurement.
{"formula": "Sc2HfPt9", "space_group": "P4/mmm", "property": "electric field gradients and quadrupole couplings", "method": {"name": "r²SCAN", "program": "dft", "known_error": "These runs use's own PAW data, which differ from the ground state's."}, "notes": ["The gradients are for atoms at rest. Vzz is the tensor's principal value of largest size. A coupling is the size of eQVzz/h, for the isotope's tabulated quadrupole moment Q (Stone, IAEA, INDC(NDS)-0833, 2021). A site's number counts its element's sites in the structure's order.", "Spin–orbit coupling is left out, which can move the gradients at and beside Hf and Pt. In our tests it moved some heavy elements' by next to nothing, and Bi's in Bi₂Se₃ by over half."], "caution": "Some of these results are doubtful; see the notes after them.", "structure": {"cell": {"a": 3.988, "c": 11.955}, "sites": [["Sc", "2g", 0, 0, 0.3359], ["Hf", "1a", 0, 0, 0], ["Pt", "1c", 0.5, 0.5, 0], ["Pt", "2e", 0, 0.5, 0.5], ["Pt", "2h", 0.5, 0.5, 0.3331], ["Pt", "4i", 0, 0.5, 0.1664]], "relaxed_in": "r²SCAN", "starting_structure": "a calculated one from the Alexandria database"}, "values": {"sites": {"Sc": {"Vzz_1e21_V_per_m2": 0.15, "asymmetry": 0.0, "isotope": "45Sc", "quadrupole_coupling_size_MHz": 0.795, "highest_NQR_line_MHz": 0.17}, "Hf": {"Vzz_1e21_V_per_m2": -1.41, "asymmetry": 0.0, "isotope": "177Hf", "quadrupole_coupling_size_MHz": 115, "highest_NQR_line_MHz": 24.7}, "Pt1": {"Vzz_1e21_V_per_m2": -7.79, "asymmetry": 0.0, "Vzz_axis": "along c"}, "Pt2": {"Vzz_1e21_V_per_m2": -7.41, "asymmetry": 0.12, "Vzz_axis": "at right angles to c"}, "Pt3": {"Vzz_1e21_V_per_m2": -6.51, "asymmetry": 0.0, "Vzz_axis": "along c"}, "Pt4": {"Vzz_1e21_V_per_m2": -7.01, "asymmetry": 0.03, "Vzz_axis": "at right angles to c"}}}, "ground_state": {"method": "r²SCAN", "program": "dft", "energy_above_hull_meV_per_atom": 0, "magnetic_order": "none"}, "notes_on_the_results": {"notes": ["By Löwdin's projections in the DFT code, Pt1's d orbitals hold 8.96 electrons, and dxy + dx²−y² − (dxz + dyz)/2 − dz² is 0.00, with z along the axis of Vzz; Pt2's d orbitals hold 8.99 electrons, and dxy + dx²−y² − (dxz + dyz)/2 − dz² is +0.07, with z along the axis of Vzz; Pt4's d orbitals hold 8.97 electrons, and dxy + dx²−y² − (dxz + dyz)/2 − dz² is +0.04, with z along the axis of Vzz. These counts move charge from anions to cations, so they compare only between sites with like neighbours, and to about 0.03 electron. A positive imbalance makes Vzz more positive, but uneven p orbitals, which aren't counted, often outweigh it.", "The gradient at Pt1, Pt2, Pt3 and Pt4 is what is left of large parts that cancel.", "At Sc and Hf, a coarser mesh of k-points may change the gradient by up to a quarter, or by 0.04 × 10²¹ V/m² where it is small.", "We haven't compared a gradient at Pt1, Pt2, Pt3 and Pt4 with measurement, so the known error doesn't cover it."]}, "run_times": {"this_property": ["r²SCAN single point with electric field gradients (12 atoms, 968 k-points): 69 s on 4 vCPUs (Intel Xeon).", "r²SCAN single point with electric field gradients on a coarser k-mesh as a check (12 atoms, 486 k-points): 52 s on 4 vCPUs (Intel Xeon).", "r²SCAN single point (12 atoms, 486 k-points): 33 s on 4 vCPUs (AMD EPYC).", "Together these used 10 vCPU-minutes."]}}